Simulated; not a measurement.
{"formula": "SrCu5As3", "space_group": "Cmcm", "property": "electric field gradients and quadrupole couplings", "method": {"name": "r²SCAN", "program": "dft", "known_error": "In our tests on 74 crystals, 83 quadrupole couplings of various elements lay typically 10% from the measured ones, and within 25% four times in five, though small ones can be far off."}, "notes": ["The gradients are for atoms at rest. Vzz is the tensor's principal value of largest size. A coupling is the size of eQVzz/h, for the isotope's tabulated quadrupole moment Q (Stone, IAEA, INDC(NDS)-0833, 2021). A site's number counts its element's sites in the structure's order."], "caution": "Some of these results are doubtful; see the notes after them.", "structure": {"cell": {"a": 3.932, "b": 12.55, "c": 12.138}, "sites": [["Sr", "4c", 0, 0.1644, 0.25], ["Cu", "4a", 0, 0, 0], ["Cu", "8f", 0, 0.1876, 0.5623], ["Cu", "8f", 0, 0.446, 0.1457], ["As", "4c", 0, 0.8803, 0.25], ["As", "8f", 0, 0.3784, 0.5493]], "relaxed_in": "r²SCAN", "starting_structure": "a guess, made by putting other elements into another crystal's structure, and relaxing or resizing it with learned potentials"}, "values": {"sites": {"Sr": {"Vzz_1e21_V_per_m2": 0.97, "asymmetry": 0.07, "isotope": "87Sr", "quadrupole_coupling_size_MHz": 7.16, "highest_NQR_line_MHz": 1.19}, "Cu1": {"Vzz_1e21_V_per_m2": -2.66, "asymmetry": 0.34, "Vzz_axis": "towards a neighbouring Cu", "isotope": "63Cu", "quadrupole_coupling_size_MHz": 14.2, "highest_NQR_line_MHz": 7.21}, "Cu2": {"Vzz_1e21_V_per_m2": -0.58, "asymmetry": 0.44, "Vzz_axis": "towards a neighbouring Cu", "isotope": "63Cu", "quadrupole_coupling_size_MHz": 3.1, "highest_NQR_line_MHz": 1.6}, "Cu3": {"Vzz_1e21_V_per_m2": -0.87, "asymmetry": 0.33, "Vzz_axis": "at 53° to its shortest bond (to As)", "isotope": "63Cu", "quadrupole_coupling_size_MHz": 4.65, "highest_NQR_line_MHz": 2.37}, "As1": {"Vzz_1e21_V_per_m2": -3.49, "asymmetry": 0.27, "isotope": "75As", "quadrupole_coupling_size_MHz": 26.3, "highest_NQR_line_MHz": 13.3}, "As2": {"Vzz_1e21_V_per_m2": -7.08, "asymmetry": 0.15, "isotope": "75As", "quadrupole_coupling_size_MHz": 53.3, "highest_NQR_line_MHz": 26.7}}}, "ground_state": {"method": "r²SCAN", "program": "dft", "energy_above_hull_meV_per_atom": 1, "magnetic_order": "none"}, "notes_on_the_results": {"notes": ["At Cu2, a coarser mesh of k-points changes the gradient by 9%.", "By Löwdin's projections, Cu1's d orbitals hold 9.76 electrons, and dxy + dx²−y² − (dxz + dyz)/2 − dz² is −0.02, with z along the axis of Vzz; Cu2's d orbitals hold 9.74 electrons, and dxy + dx²−y² − (dxz + dyz)/2 − dz² is +0.03, with z along the axis of Vzz; Cu3's d orbitals hold 9.75 electrons, and dxy + dx²−y² − (dxz + dyz)/2 − dz² is +0.03, with z along the axis of Vzz. These counts move charge from anions to cations, so they compare only between sites with like neighbours, and to about 0.03 electron. A positive imbalance makes Vzz more positive, but uneven p orbitals, which aren't counted, often outweigh it.", "At Sr, As1 and As2, a coarser mesh of k-points may change the gradient by up to a quarter, or by 0.04 × 10²¹ V/m² where it is small."]}, "run_times": {"this_property": ["r²SCAN single point with electric field gradients, 2 runs (18 atoms): 28 s (324 k-points) and 45 s (640 k-points) on 16 vCPUs (Intel Xeon).", "r²SCAN single point (18 atoms, 324 k-points): 45 s on 16 vCPUs (Intel Xeon).", "Together these used 31 vCPU-minutes."]}}